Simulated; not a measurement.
{"formula": "PbBrF", "space_group": "P4/nmm", "property": "relaxed structure and ground state", "method": {"name": "MS2", "program": "VASP 6.6.1", "in_general": "The crystal is relaxed with density functional theory in VASP, a plane-wave PAW code, using MS2, a meta-GGA functional, with spin. DFT starts from a learned potential's guess (PET-MAD or PET-OMat) where that lies near the starting structure, and from the starting structure too where the guess goes far. A few collinear magnetic orders are tried wherever a moment survives, and the relaxation keeps the starting symmetry unless such an order lowers it. All this is at 0 K, for perfectly ordered crystals, without zero-point energy, spin–orbit coupling, a Hubbard U or long-range dispersion forces. VASP gives the energies, forces and stresses, and our own optimiser moves the atoms and the cell, with the stress corrected for the finite cutoff. In our tests, runs on one structure settled in states up to 0.17 eV per atom apart, and volumes were up to 8% too small.", "caveats": ["Spin–orbit coupling, which is left out, may narrow this gap. In our tests on 186 insulators with lead, pooled over methods from PBE and r²SCAN to hybrids and G₀W₀, it took 0.3 eV off the gap in the median, and up to 1.4."]}, "values": {"volume_Å3_per_atom": 22.14, "density_g_per_cm3": 7.65, "formation_energy_eV_per_atom": -1.603, "band_gap_eV": 2.76, "least_direct_gap_eV": 2.76, "magnetic_order": "none"}, "structure": {"origin_choice": 2, "cell": {"a": 4.154, "c": 7.698}, "sites": [["Pb", "2c", 0.25, 0.25, 0.1898], ["Br", "2c", 0.25, 0.25, 0.6523], ["F", "2a", 0.75, 0.25, 0]], "relaxed_in": "MS2", "starting_structure": "a measured one from the Crystallography Open Database", "before_relaxation": {"space_group": "P4/nmm", "origin_choice": 2, "cell": {"a": 4.18, "c": 7.59}, "sites": [["Pb", "2c", 0.25, 0.25, 0.195], ["Br", "2c", 0.25, 0.25, 0.65], ["F", "2a", 0.75, 0.25, 0]]}}, "measured": ["Measured at an unlisted temperature: a = 4.180 Å and c = 7.590 Å (Bannister, Mineralogical Magazine and Journal of the Mineralogical Society, 1935; COD 9011785). Cells that old were often given in kX units, and so may be 0.2% too short. The relaxed volume is 0.2% larger. In the measured cell, the relaxed fractional coordinates put every atom within 0.04 Å of its measured place."], "notes_on_the_results": {"notes": ["Relaxed PbBrF: space group P4/nmm, 6 atoms in the primitive cell, 22.14 Å³ per atom, 7.65 g/cm³", "Neighbours: Pb has 4 F at 2.54 Å and 5 Br (4 at 3.18 and 1 at 3.56 Å) [1 more Br at 4.14 Å]. Br has 5 Pb (4 at 3.18 and 1 at 3.56 Å). F has 4 Pb at 2.54 Å.", "Formation energy: −1.603 eV per atom, from fcc Pb (space group Fm-3m), solid Br₂ (space group Cmce) and F₂ molecules.", "Magnetism: no moments survive from a start with parallel spins.", "Band gap (MS2): 2.76 eV, direct, at Z. Spin–orbit coupling, which is left out, may narrow this gap. In our tests on 186 insulators with lead, pooled over methods from PBE and r²SCAN to hybrids and G₀W₀, it took 0.3 eV off the gap in the median, and up to 1.4."]}, "run_times": {"this_calculation": ["VASP, MS2 single point (6 atoms, 36 k-points, spin-polarised, light settings): 57 s on 4 vCPUs (AMD EPYC).", "The learned potential PET-OMat, finite-difference Hessian to precondition DFT's relaxation, 2 runs (6 atoms): 10 to 11 s each on 4 vCPUs (AMD EPYC).", "VASP, MS2 relaxation, 2 runs (6 atoms): 2.8 min (36 k-points, 4 steps) and 3.7 min (150 k-points, 3 steps) on 4 vCPUs (AMD EPYC).", "VASP, MS2 single point with band energies (6 atoms, 64 k-points, bands at 86 k-points): 4.9 min on 4 vCPUs (AMD EPYC).", "Together these used 51 vCPU-minutes."]}}